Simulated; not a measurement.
{"formula": "TiCo4Al", "space_group": "F-43m", "property": "magnetic ground state among collinear orders", "method": {"name": "r²SCAN", "program": "dft", "known_error": "On metals of V to Ni other than oxides and halides in our tests, it told rightly whether a magnet has a net moment or is an antiferromagnet in 82 of 96, made strong magnets' net moments 14% too large on average, and gave moments to 13 of 22 that have no magnetic order. Its competing phases and elements may have used any of our builds. Put on one zero, their energies agreed within 0.13 meV per atom in nine of ten, but about one magnetic run in fifty ended in another state."}, "notes": ["The moments are spins alone, and a site's is that within a sphere whose radius is about 0.4 of its atom's shortest bond.", "Moments that are too large can reverse the polarisation's sign, as they do in iron.", "r²SCAN puts the magnetic metals Cr, Fe and Co too low in energy beside many of their compounds, so one that has been made can seem unstable, most of all where that element is among its competing phases.", "In our tests r²SCAN made most magnetic metals' net moments too large, a few by over half. A weak moment can be several times too large, and even a large one may not be real."], "caution": "Some of these results are doubtful; see the notes after them.", "structure": {"cell": {"a": 6.645}, "sites": [["Ti", "4a", 0, 0, 0], ["Co", "16e", 0.6252, 0.6252, 0.6252], ["Al", "4c", 0.25, 0.25, 0.25]], "relaxed_in": "r²SCAN", "starting_structure": "a calculated one from the Alexandria database"}, "values": {"magnetic_order": "ferrimagnetic", "kind_of_order_is_decided_in_this_method": true, "net_moment_μB_per_formula_unit": 5.27, "magnetisation_T": 0.84, "site_moments_μB": {"Ti": -0.65, "Co": 1.63}, "spin_polarisation_at_fermi_level_percent": -51, "list_of_orders": [{"order": "the ground state's order (spins opposed in none of the Co–Co pairs at 2.35 Å and all of the Co–Ti pairs at 2.75 Å)", "energy_meV_per_magnetic_atom": 0}, {"order": "spins opposed in 1/4 of the Co–Co pairs at 2.35 Å and 3/4 of the Co–Ti pairs at 2.75 Å (0.3 μB on Ti)", "energy_meV_per_magnetic_atom": 69}, {"order": "spins opposed in 1/4 of the Co–Co pairs at 2.35 Å (no moment on Ti)", "energy_meV_per_magnetic_atom": 70}]}, "ground_state": {"method": "r²SCAN", "program": "dft", "energy_above_hull_meV_per_atom": 161}, "notes_on_the_results": {"notes": ["By their coarse meshes of k-points, the list's energies can be several meV off.", "The polarisation is averaged over about 0.1 eV, and is negative since it favours the minority spin.", "This is the lowest state found from 12 collinear starts. The list's distances and energies, per Co, are from rougher runs with fewer k-points, on the structure relaxed from parallel spins. Some spins of a parallel start turned over by themselves, so there is no relaxed parallel state to compare with. The list leaves out further states, from +94 up."]}}